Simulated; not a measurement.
{"formula": "BaGeOF4", "space_group": "Pbcm", "property": "point defect", "of": {"defect": "La on Ba's site"}, "method": {"name": "r²SCAN supercell at one k-point, searched from several starting structures in PBEsol, relaxed in VASP, given its energies by single points in our DFT code, corrected for its size, and set against HSE06's band edges", "program": "VASP 6.6.1 for the supercells' structures, with our DFT code for their energies, our DFT code for the band edges and the permittivity, and pydefect 0.10.1 for the correction", "known_error": "Twenty donors' levels were 0.15 eV from measured ones on average, but the seven deeper than 0.1 eV were 0.4 off and the worst 1.4; formation energies were 0.5 eV off for Schottky and Frenkel pairs, nearly all in halides, and a like calculation of neutral oxygen vacancies was 0.8 eV off. All those tests but the oxygen vacancies' had VASP's energies for the supercells, and not our DFT code's. The cells weren't relaxed again in our DFT code, which would usually change the energies only slightly."}, "notes": ["Charges from +1 to −1 were calculated, in a supercell of 112 atoms whose images lie 10.7 Å apart. There, at one mean-value k-point, away from Γ, VASP relaxed 13 defect structures with PBEsol, and then, with r²SCAN, the best at each charge that the defect held. A relaxation stops, often at its first step in the second functional, once it is predicted to gain under 4 meV more in the first or 8 meV in the second, and that gain is counted. One that runs out of steps may have up to 50 meV left. The size correction (after Kumagai and Oba) uses a static permittivity of 8.7 to 11.4 by axis.", "Where La has a partly filled d or f shell, its levels are less sure, since r²SCAN misplaces such a shell.", "The remaining notes are on the crystal's structure and ground state.", "The gap of a halide in r²SCAN is typically 25 to 35% too narrow, by our tests."], "caution": "Some of these results are doubtful; see the notes after them.", "values": {"host_band_gap_eV": 6.28, "stable_charges": [1, 0], "further_charges_may_be_stable": true, "transition_levels": [{"charges": "+1/0", "above_valence_band_eV": null, "below_conduction_band_eV": null}], "formation_energy_with_fermi_level_at_valence_band_top_eV": {"+1": -2.4, "0": null}, "formation_energy_with_fermi_level_in_mid_gap_eV": 0.74, "growth_for_these_energies": {"favours_the_defect": "most", "chemical_potentials_from_elements_at_0_K_eV": {"La": -7.38, "Ba": -5.67}, "in_equilibrium_with": ["elemental Ge", "solid GeO₂ from the Materials Project", "solid BaGeF₆ from the Materials Project", "solid LaF₃ from the Materials Project"]}, "unpaired_electrons": {"+1": 0, "0": 1}}, "structure": {"cell": {"a": 5.304, "b": 13.34, "c": 5.34}, "sites": [["Ba", "4d", 0.2362, 0.1008, 0.25], ["Ge", "4d", 0.1994, 0.8234, 0.25], ["O", "4c", 0.941, 0.25, 0], ["F", "4d", 0.0809, 0.4093, 0.25], ["F", "4d", 0.4902, 0.2689, 0.25], ["F", "8e", 0.321, 0.5837, 0.517]], "relaxed_in": "r²SCAN", "starting_structure": "a guess, made by putting other elements into another crystal's structure, and relaxing or resizing it with learned potentials"}, "ground_state": {"method": "r²SCAN", "program": "our DFT code", "energy_above_hull_meV_per_atom": 0, "magnetic_order": "none"}, "notes_on_the_results": {"notes": ["Aligned by the mean electrostatic potential, HSE06's valence-band top lies 0.88 eV below r²SCAN's, and its conduction-band bottom 0.40 eV above r²SCAN's, whose gap is 5.00 eV with the supercell's settings. Unless it is said below, a deep level stays put while those edges move, so its depth changes by that edge's shift.", "The formation energies and levels are from single points in our DFT code with r²SCAN, at the same k-point, on the structures that VASP relaxed: the perfect cell's and the defect's at charges of +1, 0 and −1, and also as the trapped electron distorts it. The elements' energies are our DFT code's too, as the chemical potentials are. The structures, the spins, the orbitals that decide which states count and the relaxation that follows a capture are VASP's. So are r²SCAN's own gap and band edges above.", "The charges' crossing (+1/−1) lies 4.87 eV above the valence-band top.", "At a charge of +1, it has 8 F at 2.39 to 3.03 Å and 2 O at 2.70 Å, where Ba had 8 F at 2.62 to 3.06 Å and 2 O at 2.86 Å. At a charge of −1, it has 6 F at 2.28 to 2.89 Å and 2 O at 2.43 to 2.67 Å, where Ba had 8 F at 2.62 to 3.06 Å and 2 O at 2.86 Å (of which 3 F are now 3.00 to 3.47 Å away), and lies 0.4 Å off the site, and 2 F atoms have moved 0.8 to 1.0 Å off their sites. At a charge of 0 the defect has the localised electron. 100% of its orbital is on one La. The La's 9 bonds to F, of 2.39 to 3.30 Å, lengthen by between 0.01 and 0.24 Å, and its 2 bonds to O, of 2.70 Å, lengthen by 0.15 Å.", "The following capture's numbers are only for information, and aren't settled, since the energy of one of its two charges isn't. At a charge of 0 the defect can capture a hole from the valence-band top, which frees 3.88 eV. The atoms then move, by 3.8 amu^½ Å in mass-weighted distance, and give 1.39 eV to phonons, so the emission peaks at 2.49 eV. Of that relaxation, 0.50 eV is the correction for the cell's size, mostly for the ions' polarisation beyond it. The motion and its forces are only those within the cell. By the forces that set off that motion, the phonons' mean energy is 49 meV, and so the Huang–Rhys factor is 28. That makes the band 0.61 eV wide at half its height in the cold, and 0.71 eV at 300 K. The two states' parabolas cross 1.1 eV up, which is the classical barrier to capture without light. Any error in HSE06's gap passes into these energies.", "At a charge of 0 the electron settles on La, whose empty 4f levels r²SCAN puts too low, so that charge's energy and levels aren't settled. Whether a charge more negative than 0 is stable isn't known, since that turns on an energy that this method can't give.", "These numbers aren't settled, and are only for information. With the Fermi level at the valence-band top, the formation energy came out at 1.48 eV at a charge of 0 and 7.33 eV at −1. A localised carrier's energy is from an orbital of the distorted cell without it, and moves with its band edge from r²SCAN to HSE06. Counted from the valence-band top, the runs put the level (+1/0) at 3.88 eV and the level (0/−1) at 5.86 eV.", "F₂ and O₂ are taken as no richer than at 1000 K and 1 bar, and all else is at 0 K. With the Fermi level less than 2.40 eV above the valence-band top its energy is below zero, so it would form until it had pushed the Fermi level back.", "Only the nearest neighbours are listed, so longer bonds may be left out. HSE06 often makes so wide a gap too narrow, by a few tenths of an eV or, in the widest, by over 2 eV, so levels may lie further from one edge or both than is given, and one just inside the true gap may be missed. The edges' error also passes into the formation energies of charged states, and of those with a shallow or localised carrier.", "Since r²SCAN puts La's 4f levels too low, the charge of 0 may not be stable at all."]}, "run_times": {"this_property": ["Our DFT code, r²SCAN single point (28 atoms, 36 k-points): 16 s on 4 vCPUs (AMD EPYC).", "Our DFT code, HSE06 single point with band energies (28 atoms, 18 k-points, bands at 2 k-points): 96 s on 16 vCPUs (Intel Xeon).", "Our DFT code, r²SCAN single point with band energies (28 atoms, 64 k-points, bands at 4 k-points): 31 s on 4 vCPUs (AMD EPYC).", "Our DFT code, r²SCAN DFPT Γ-point phonons, permittivity and Born charges with their ground state (28 atoms, 36 k-points, further k-points of its own for the field's response): 82 s on 16 vCPUs (Intel Xeon).", "pydefect, finite-size charge corrections, 21 runs: 2 to 4 s each on 4 vCPUs, summing to 54 s.", "Our DFT code, r²SCAN single point, 5 runs (112 atoms, 1 k-point): from 43 s to 3.3 min (spin-polarised) on 4 vCPUs (Intel Xeon), summing to 8.8 min.", "Our DFT code, r²SCAN single point with band energies (28 atoms, 64 k-points, bands at 14 k-points): 64 s on 4 vCPUs (Intel Xeon).", "Its runs, timed or not, include those on the perfect crystal, and any on an element, but not those behind its hull of competing phases."]}}